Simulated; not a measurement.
{"formula": "Mn2VSbO6", "space_group": "P2_1/c", "property": "shifts of the vibrations at Γ with pressure", "method": {"name": "harmonic modes at Γ, from force constants by displacements in r²SCAN+U, in cells with 2% less and more volume, with the shape and atoms relaxed, in the same magnetic order", "program": "The DFT code, with our own scripts for the modes and their slopes", "known_error": "We haven't tested a magnet's slopes against measurement, but in 14 insulators without moments, half of 62 measured slopes, all under 10 cm⁻¹ per GPa, were met within 0.4."}, "notes": ["A Grüneisen parameter is −d ln ν/d ln V, and a slope is that times the frequency over the bulk modulus, both at zero pressure and 0 K.", "In our tests, two codes' Grüneisen parameters differed by up to 0.15 for lines above 170 cm⁻¹, and mostly by up to 0.4 for those from 90 to 150, and none under 90 was compared. For a line near 90 cm⁻¹ that pressure softens fast, they were −5.9 and −4.4.", "Polar modes are taken at their transverse frequencies.", "The cell's angles change too, so the axes' changes needn't add up to the volume's.", "The values leave out spin–orbit coupling.", "The remaining notes are on the crystal's structure and ground state.", "In our tests on oxides, the gap in r²SCAN with a U missed measured ones by 0.5 eV on average, and was about as often too wide as too narrow.", "r²SCAN+U can choose the wrong magnetic order, or give one to a crystal that really has none."], "values": {"highest_mode_slope_cm-1_per_GPa": 4.3, "highest_mode_gruneisen_parameter": 1.11, "least_gruneisen_parameter_of_modes_from_50_cm-1": 0.02, "modes": [{"frequency_cm-1": 74, "symmetry": "Bu", "allowed_in": "infrared", "gruneisen_parameter": 3.0, "slope_cm-1_per_GPa": 1.2, "kinetic_energy_and_motion": "O 53%, Sb 24%, Mn 18%"}, {"frequency_cm-1": 99, "symmetry": "Au", "allowed_in": "infrared", "gruneisen_parameter": 0.2, "slope_cm-1_per_GPa": 0.1, "kinetic_energy_and_motion": "Sb 39%, Mn 35%, O 26%"}, {"frequency_cm-1": 126, "symmetry": "Ag", "allowed_in": "Raman", "gruneisen_parameter": 2.7, "slope_cm-1_per_GPa": 1.8, "kinetic_energy_and_motion": "Mn 69%, O 31%"}, {"frequency_cm-1": 137, "symmetry": "Au", "allowed_in": "infrared", "gruneisen_parameter": 0.9, "slope_cm-1_per_GPa": 0.7, "kinetic_energy_and_motion": "Mn 60%, O 23%"}, {"frequency_cm-1": 137, "symmetry": "Ag", "allowed_in": "Raman", "gruneisen_parameter": 2.5, "slope_cm-1_per_GPa": 1.9, "kinetic_energy_and_motion": "Mn 76%, O 24%"}, {"frequency_cm-1": 138, "symmetry": "Bu", "allowed_in": "infrared", "gruneisen_parameter": 1.9, "slope_cm-1_per_GPa": 1.4, "kinetic_energy_and_motion": "Mn 69%"}, {"frequency_cm-1": 153, "symmetry": "Bg", "allowed_in": "Raman", "gruneisen_parameter": 1.3, "slope_cm-1_per_GPa": 1.1, "kinetic_energy_and_motion": "Mn 78%, O 22%"}, {"frequency_cm-1": 159, "symmetry": "Au", "allowed_in": "infrared", "gruneisen_parameter": 2.1, "slope_cm-1_per_GPa": 1.8, "kinetic_energy_and_motion": "Mn 62%, O 18%"}, {"frequency_cm-1": 170, "symmetry": "Ag", "allowed_in": "Raman", "gruneisen_parameter": 1.88, "slope_cm-1_per_GPa": 1.7, "kinetic_energy_and_motion": "Mn 67%, O 33%"}, {"frequency_cm-1": 172, "symmetry": "Bu", "allowed_in": "infrared", "gruneisen_parameter": 1.35, "slope_cm-1_per_GPa": 1.3, "kinetic_energy_and_motion": "Mn 35%, Sb 33%, V 23%"}, {"frequency_cm-1": 175, "symmetry": "Bg", "allowed_in": "Raman", "gruneisen_parameter": 1.38, "slope_cm-1_per_GPa": 1.3, "kinetic_energy_and_motion": "Mn 62%, O 38%"}, {"frequency_cm-1": 183, "symmetry": "Au", "allowed_in": "infrared", "gruneisen_parameter": 0.38, "slope_cm-1_per_GPa": 0.4, "kinetic_energy_and_motion": "Sb 67%"}, {"frequency_cm-1": 190, "symmetry": "Bu", "allowed_in": "infrared", "gruneisen_parameter": 1.51, "slope_cm-1_per_GPa": 1.5, "kinetic_energy_and_motion": "Mn 53%, O 27%"}, {"frequency_cm-1": 199, "symmetry": "Au", "allowed_in": "infrared", "gruneisen_parameter": 1.89, "slope_cm-1_per_GPa": 2.0, "kinetic_energy_and_motion": "Mn 55%, Sb 16%, O 15%"}, {"frequency_cm-1": 202, "symmetry": "Bg", "allowed_in": "Raman", "gruneisen_parameter": 1.81, "slope_cm-1_per_GPa": 2.0, "kinetic_energy_and_motion": "Mn 85%"}, {"frequency_cm-1": 213, "symmetry": "Bg", "allowed_in": "Raman", "gruneisen_parameter": 1.11, "slope_cm-1_per_GPa": 1.3, "kinetic_energy_and_motion": "Mn 53%, O 47%"}, {"frequency_cm-1": 215, "symmetry": "Au", "allowed_in": "infrared", "gruneisen_parameter": 0.02, "slope_cm-1_per_GPa": 0.0, "kinetic_energy_and_motion": "O 58%, V 24%, Sb 16%"}, {"frequency_cm-1": 238, "symmetry": "Au", "allowed_in": "infrared", "gruneisen_parameter": 2.15, "slope_cm-1_per_GPa": 2.7, "kinetic_energy_and_motion": "V 51%, O 35%"}, {"frequency_cm-1": 250, "symmetry": "Ag", "allowed_in": "Raman", "gruneisen_parameter": 1.13, "slope_cm-1_per_GPa": 1.5, "kinetic_energy_and_motion": "Mn 60%, O 40%"}, {"frequency_cm-1": 255, "symmetry": "Bu", "allowed_in": "infrared", "gruneisen_parameter": 0.71, "slope_cm-1_per_GPa": 1.0, "kinetic_energy_and_motion": "O 49%, V 29%, Sb 18%"}, {"frequency_cm-1": 265, "symmetry": "Bu", "allowed_in": "infrared", "gruneisen_parameter": 0.7, "slope_cm-1_per_GPa": 1.0, "kinetic_energy_and_motion": "O 35%, V 28%, Sb 22%"}, {"frequency_cm-1": 268, "symmetry": "Ag", "allowed_in": "Raman", "gruneisen_parameter": 1.34, "slope_cm-1_per_GPa": 1.9, "kinetic_energy_and_motion": "O 81%, Mn 19%"}, {"frequency_cm-1": 271, "symmetry": "Bg", "allowed_in": "Raman", "gruneisen_parameter": 1.21, "slope_cm-1_per_GPa": 1.8, "kinetic_energy_and_motion": "O 94%"}, {"frequency_cm-1": 281, "symmetry": "Au", "allowed_in": "infrared", "gruneisen_parameter": 1.09, "slope_cm-1_per_GPa": 1.6, "kinetic_energy_and_motion": "O 71%, V 17%"}, {"frequency_cm-1": 299, "symmetry": "Bu", "allowed_in": "infrared", "gruneisen_parameter": 1.62, "slope_cm-1_per_GPa": 2.6, "kinetic_energy_and_motion": "V 56%, Sb 22%"}, {"frequency_cm-1": 316, "symmetry": "Au", "allowed_in": "infrared", "gruneisen_parameter": 1.88, "slope_cm-1_per_GPa": 3.2, "kinetic_energy_and_motion": "O 41%, V 37%, Mn 16%"}, {"frequency_cm-1": 317, "symmetry": "Bu", "allowed_in": "infrared", "gruneisen_parameter": 1.12, "slope_cm-1_per_GPa": 1.9, "kinetic_energy_and_motion": "V 44%, Sb 30%, O 18%"}, {"frequency_cm-1": 317, "symmetry": "Ag", "allowed_in": "Raman", "gruneisen_parameter": 0.67, "slope_cm-1_per_GPa": 1.1, "kinetic_energy_and_motion": "O 96%"}, {"frequency_cm-1": 325, "symmetry": "Au", "allowed_in": "infrared", "gruneisen_parameter": 0.83, "slope_cm-1_per_GPa": 1.4, "kinetic_energy_and_motion": "V 41%, Sb 34%, O 23%"}, {"frequency_cm-1": 332, "symmetry": "Bu", "allowed_in": "infrared", "gruneisen_parameter": 1.41, "slope_cm-1_per_GPa": 2.5, "kinetic_energy_and_motion": "O 38%, V 24%, Mn 22%"}, {"frequency_cm-1": 340, "symmetry": "Bg", "allowed_in": "Raman", "gruneisen_parameter": 1.11, "slope_cm-1_per_GPa": 2.0, "kinetic_energy_and_motion": "O 94%"}, {"frequency_cm-1": 353, "symmetry": "Au", "allowed_in": "infrared", "gruneisen_parameter": 1.53, "slope_cm-1_per_GPa": 2.9, "kinetic_energy_and_motion": "O 38%, V 29%, Mn 16%"}, {"frequency_cm-1": 402, "symmetry": "Bu", "allowed_in": "infrared", "gruneisen_parameter": 1.48, "slope_cm-1_per_GPa": 3.2, "kinetic_energy_and_motion": "O 68%"}, {"frequency_cm-1": 406, "symmetry": "Bg", "allowed_in": "Raman", "gruneisen_parameter": 1.15, "slope_cm-1_per_GPa": 2.5, "kinetic_energy_and_motion": "O 96%"}, {"frequency_cm-1": 408, "symmetry": "Au", "allowed_in": "infrared", "gruneisen_parameter": 1.93, "slope_cm-1_per_GPa": 4.2, "kinetic_energy_and_motion": "O 80%; stretches V–O"}, {"frequency_cm-1": 422, "symmetry": "Ag", "allowed_in": "Raman", "gruneisen_parameter": 1.71, "slope_cm-1_per_GPa": 3.9, "kinetic_energy_and_motion": "O 97%"}, {"frequency_cm-1": 426, "symmetry": "Bu", "allowed_in": "infrared", "gruneisen_parameter": 1.65, "slope_cm-1_per_GPa": 3.8, "kinetic_energy_and_motion": "O 71%, V 18%"}, {"frequency_cm-1": 452, "symmetry": "Au", "allowed_in": "infrared", "gruneisen_parameter": 1.41, "slope_cm-1_per_GPa": 3.4, "kinetic_energy_and_motion": "O 76%"}, {"frequency_cm-1": 452, "symmetry": "Bu", "allowed_in": "infrared", "gruneisen_parameter": 1.34, "slope_cm-1_per_GPa": 3.3, "kinetic_energy_and_motion": "O 73%, V 15%"}, {"frequency_cm-1": 463, "symmetry": "Ag", "allowed_in": "Raman", "gruneisen_parameter": 1.02, "slope_cm-1_per_GPa": 2.5, "kinetic_energy_and_motion": "O 99%"}, {"frequency_cm-1": 469, "symmetry": "Ag", "allowed_in": "Raman", "gruneisen_parameter": 1.24, "slope_cm-1_per_GPa": 3.1, "kinetic_energy_and_motion": "O 100%"}, {"frequency_cm-1": 473, "symmetry": "Bu", "allowed_in": "infrared", "gruneisen_parameter": 1.44, "slope_cm-1_per_GPa": 3.7, "kinetic_energy_and_motion": "O 97%"}, {"frequency_cm-1": 475, "symmetry": "Bg", "allowed_in": "Raman", "gruneisen_parameter": 1.33, "slope_cm-1_per_GPa": 3.4, "kinetic_energy_and_motion": "O 97%"}, {"frequency_cm-1": 501, "symmetry": "Bg", "allowed_in": "Raman", "gruneisen_parameter": 1.32, "slope_cm-1_per_GPa": 3.6, "kinetic_energy_and_motion": "O 100%; stretches V–O"}, {"frequency_cm-1": 516, "symmetry": "Ag", "allowed_in": "Raman", "gruneisen_parameter": 0.83, "slope_cm-1_per_GPa": 2.3, "kinetic_energy_and_motion": "O 100%; stretches Sb–O"}, {"frequency_cm-1": 550, "symmetry": "Au", "allowed_in": "infrared", "gruneisen_parameter": 1.2, "slope_cm-1_per_GPa": 3.5, "kinetic_energy_and_motion": "O 82%"}, {"frequency_cm-1": 553, "symmetry": "Bg", "allowed_in": "Raman", "gruneisen_parameter": 1.26, "slope_cm-1_per_GPa": 3.8, "kinetic_energy_and_motion": "O 100%; stretches Sb–O"}, {"frequency_cm-1": 554, "symmetry": "Ag", "allowed_in": "Raman", "gruneisen_parameter": 1.45, "slope_cm-1_per_GPa": 4.3, "kinetic_energy_and_motion": "O 100%; stretches Sb–O"}, {"frequency_cm-1": 574, "symmetry": "Au", "allowed_in": "infrared", "gruneisen_parameter": 1.51, "slope_cm-1_per_GPa": 4.7, "kinetic_energy_and_motion": "O 88%; stretches Sb–O"}, {"frequency_cm-1": 582, "symmetry": "Bu", "allowed_in": "infrared", "gruneisen_parameter": 1.62, "slope_cm-1_per_GPa": 5.1, "kinetic_energy_and_motion": "O 95%; stretches Sb–O"}, {"frequency_cm-1": 596, "symmetry": "Bu", "allowed_in": "infrared", "gruneisen_parameter": 1.66, "slope_cm-1_per_GPa": 5.3, "kinetic_energy_and_motion": "O 93%; stretches Sb–O"}, {"frequency_cm-1": 602, "symmetry": "Au", "allowed_in": "infrared", "gruneisen_parameter": 1.62, "slope_cm-1_per_GPa": 5.3, "kinetic_energy_and_motion": "O 93%; stretches Sb–O"}, {"frequency_cm-1": 636, "symmetry": "Au", "allowed_in": "infrared", "gruneisen_parameter": 1.49, "slope_cm-1_per_GPa": 5.1, "kinetic_energy_and_motion": "O 94%; stretches Sb–O and V–O"}, {"frequency_cm-1": 640, "symmetry": "Bg", "allowed_in": "Raman", "gruneisen_parameter": 1.34, "slope_cm-1_per_GPa": 4.6, "kinetic_energy_and_motion": "O 98%; stretches Sb–O and V–O"}, {"frequency_cm-1": 646, "symmetry": "Bu", "allowed_in": "infrared", "gruneisen_parameter": 1.44, "slope_cm-1_per_GPa": 5.0, "kinetic_energy_and_motion": "O 96%; stretches Sb–O and V–O"}, {"frequency_cm-1": 711, "symmetry": "Ag", "allowed_in": "Raman", "gruneisen_parameter": 1.19, "slope_cm-1_per_GPa": 4.5, "kinetic_energy_and_motion": "O 100%; stretches Sb–O and V–O"}, {"frequency_cm-1": 719, "symmetry": "Bg", "allowed_in": "Raman", "gruneisen_parameter": 1.11, "slope_cm-1_per_GPa": 4.3, "kinetic_energy_and_motion": "O 100%; stretches Sb–O and V–O"}], "bulk_modulus_GPa": 186, "percent_change_of_axes_for_1_percent_of_volume": {"a": 0.33, "b": 0.24, "c": 0.4}}, "structure": {"cell": {"a": 5.228, "b": 5.379, "c": 9.242, "beta": 123.56}, "sites": [["Mn", "4e", 0.2328, 0.0488, 0.7454], ["V", "2a", 0, 0, 0], ["Sb", "2d", 0.5, 0, 0.5], ["O", "4e", 0.1294, 0.1905, 0.4413], ["O", "4e", 0.2426, 0.6954, 0.4304], ["O", "4e", 0.3784, 0.06, 0.2567]], "relaxed_in": "r²SCAN+U (U = 1.7 eV on Mn and 1 eV on V)", "starting_structure": "a calculated one from the Open Quantum Materials Database"}, "ground_state": {"method": "r²SCAN+U", "program": "dft", "energy_above_hull_meV_per_atom": 35, "magnetic_order": "antiferromagnetic"}, "notes_on_the_results": {"notes": ["A separate calculation of its harmonic spectrum, by frozen waves, found no imaginary mode at its own wavevectors."]}, "run_times": {"this_property": ["r²SCAN+U relaxation in a fixed cell, 9 runs (40 atoms, 96 k-points, spin-polarised): from 1.8 min (2 steps) to 3.6 min (4 steps) on 16 vCPUs (AMD EPYC), summing to 24 min.", "r²SCAN+U finite-difference Γ-point phonons with their ground state, 3 runs (40 atoms, 36 k-points, spin-polarised): 60 to 88 min each on 16 vCPUs (Intel Xeon), summing to 3.8 h.", "Together these used 67 vCPU-hours."]}}